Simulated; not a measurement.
{"formula": "FePt3Al", "space_group": "C2/c", "property": "electric field gradients and quadrupole couplings", "method": {"name": "r²SCAN", "program": "dft", "known_error": "These runs use the DFT code's usual PAW data, as the ground state did."}, "notes": ["The gradients are for atoms at rest. Vzz is the tensor's principal value of largest size. A coupling is the size of eQVzz/h, for the isotope's tabulated quadrupole moment Q (Stone, IAEA, INDC(NDS)-0833, 2021). A site's number counts its element's sites in the structure's order.", "Spin–orbit coupling is left out, which can move the gradients at and beside Pt. In our tests it moved some heavy elements' by next to nothing, and Bi's in Bi₂Se₃ by over half.", "The gradients are those of the magnetic state, whose order, uneven filling of the orbitals or slight distortion can give a site a gradient or an asymmetry that the structure's symmetry forbids. Where it makes a site's atoms differ, the largest is given. An NQR line leaves out the hyperfine field of that order, which would split it.", "The remaining notes are on the crystal's structure and ground state.", "r²SCAN puts the magnetic metals Cr, Fe and Co too low in energy beside many of their compounds, so one that has been made can seem unstable, most of all where that element is among its competing phases.", "r²SCAN can give a metal moments that are too large, or that the real one lacks, and can choose the wrong order."], "caution": "Some of these results are doubtful; see the notes after them.", "structure": {"cell": {"a": 4.472, "b": 14.823, "c": 4.471, "beta": 102.26}, "sites": [["Fe", "4e", 0, 0.1467, 0.25], ["Pt", "4e", 0, 0.5619, 0.25], ["Pt", "4e", 0, 0.7507, 0.25], ["Pt", "4e", 0, 0.9407, 0.25], ["Al", "4e", 0, 0.3521, 0.25]], "relaxed_in": "r²SCAN", "starting_structure": "a calculated one from the Alexandria database"}, "values": {"sites": {"Fe": {"Vzz_1e21_V_per_m2": -1.63, "asymmetry": 0.45}, "Pt1": {"Vzz_1e21_V_per_m2": 10.7, "asymmetry": 0.12, "Vzz_axis": "at 49° to its shortest bond (to Fe)"}, "Pt2": {"Vzz_1e21_V_per_m2": 13.5, "asymmetry": 0.26, "Vzz_axis": "at 50° to its shortest bond (to Al)"}, "Pt3": {"Vzz_1e21_V_per_m2": 11.5, "asymmetry": 0.35, "Vzz_axis": "at 50° to its shortest bond (to Fe)"}, "Al": {"Vzz_1e21_V_per_m2": -0.86, "asymmetry": 0.8, "isotope": "27Al", "quadrupole_coupling_size_MHz": 3.06, "highest_NQR_line_MHz": 0.837}}}, "ground_state": {"method": "r²SCAN", "program": "dft", "energy_above_hull_meV_per_atom": 52, "magnetic_order": "ferromagnetic"}, "notes_on_the_results": {"notes": ["By Löwdin's projections in the DFT code, Pt1's d orbitals hold 9.06 electrons, and dxy + dx²−y² − (dxz + dyz)/2 − dz² is −0.03, with z along the axis of Vzz; Pt2's d orbitals hold 9.07 electrons, and dxy + dx²−y² − (dxz + dyz)/2 − dz² is −0.07, with z along the axis of Vzz; Pt3's d orbitals hold 9.06 electrons, and dxy + dx²−y² − (dxz + dyz)/2 − dz² is −0.03, with z along the axis of Vzz. These counts move charge from anions to cations, so they compare only between sites with like neighbours, and to about 0.03 electron. A positive imbalance makes Vzz more positive, but uneven p orbitals, which aren't counted, often outweigh it.", "The gradient at Pt1, Pt2 and Pt3 is what is left of large parts that cancel.", "At Fe and Al, a coarser mesh of k-points may change the gradient by up to a quarter, or by 0.04 × 10²¹ V/m² where it is small.", "We haven't compared a gradient at Pt1, Pt2 and Pt3 with measurement, so the known error doesn't cover it.", "Where the asymmetry is near 1, Vzz's sign and axis say little."]}, "run_times": {"this_property": ["r²SCAN single point with electric field gradients (10 atoms, 2,700 k-points, spin-polarised): 4.1 min on 16 vCPUs (Intel Xeon).", "r²SCAN single point with electric field gradients on a coarser k-mesh as a check (10 atoms, 1,440 k-points, spin-polarised): 89 s on 16 vCPUs (Intel Xeon).", "r²SCAN single point (10 atoms, 675 k-points, spin-polarised): 46 s on 16 vCPUs (AMD EPYC).", "Together these used 1.7 vCPU-hours."]}}